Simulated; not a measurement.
{"formula": "La2O3", "space_group": "P-3m1", "property": "point defect", "of": {"defect": "Ca on La's site"}, "method": {"name": "HSE06 supercell at one k-point, with the atoms relaxed from where r²SCAN left them after a search in PBEsol, and corrected for its size, with r²SCAN's changes of energy in a larger supercell of 120 atoms", "program": "VASP 6.6.1, with our DFT code for the band gap and the permittivities, and pydefect 0.10.1 for the correction", "known_error": "Only two deep acceptors' levels were checked, which were 0.06 and 0.13 eV deeper than measured; those tests had no larger supercell and no relaxation in the hybrid."}, "notes": ["Charges from +3 to −1 were calculated, in a supercell of 60 atoms whose images lie 10.0 Å apart. There, at one mean-value k-point, away from Γ, VASP relaxed 19 defect structures with PBEsol, and then, with r²SCAN, the best at each charge that the defect held. A relaxation stops, often at its first step in the second functional, once it is predicted to gain under 4 meV more in the first or 8 meV in the second, and that gain is counted. One that runs out of steps may have up to 50 meV left. The size correction (after Kumagai and Oba) uses a static permittivity of 26 to 27 by axis.", "This Ca has no valence electron left to give once the defect's charge is −1, so at +1 the further holes are on the host's atoms, some of which may have formed a new bond. Only the nearest neighbours are listed, so longer bonds may be left out.", "The remaining notes are on the crystal's structure and ground state.", "The gap in r²SCAN is typically 20 to 30% too narrow, by our tests."], "caution": "Some of these results are doubtful; see the notes after them.", "structure": {"cell": {"a": 3.935, "c": 6.126}, "sites": [["La", "2d", "1/3", "2/3", 0.2461], ["O", "1a", 0, 0, 0], ["O", "2d", "1/3", "2/3", 0.6461]], "relaxed_in": "r²SCAN", "starting_structure": "a calculated one from the Materials Project"}, "values": {"host_band_gap_eV": 5.28, "stable_charges": [1, -1], "further_charges_may_be_stable": true, "transition_levels": [{"charges": "+1/-1", "above_valence_band_eV": 1.24, "below_conduction_band_eV": 4.04}]}, "ground_state": {"method": "r²SCAN", "program": "our DFT code", "energy_above_hull_meV_per_atom": 0, "magnetic_order": "none"}, "notes_on_the_results": {"notes": ["VASP then relaxed the perfect cell and five of the defect's structures in HSE06, on the same lattice. The perfect cell's atoms moved by up to 0.01 Å, which gained 0.01 eV, and the defect's structures were given the same moves beforehand. The valence-band top is the perfect cell's highest level, moved by r²SCAN's step from its k-point to the true top. The gap of 5.28 eV is HSE06's by our DFT code on r²SCAN's structure, less the 0.01 eV by which relaxing narrowed it at the cell's k-point.", "A charge of +2 isn't counted, since in r²SCAN the last carrier at +2 lies on the host, and is repelled by the defect.", "With r²SCAN, VASP also relaxed the states that are stable or nearly so in a larger supercell, of 120 atoms whose images lie 13.6 Å apart, and corrected them likewise. That changed their energies by −0.17 eV at +2, −0.15 eV at +1, −0.04 eV at 0 and +0.01 eV at −1. HSE06 wasn't run in that cell, and its energies at those charges are given the same changes.", "As the Fermi level rises through the gap, the defect's charge seems to go from +2 to +1, then −1. (+2/+1) isn't settled, and came out 0.02 eV above the valence-band top and 5.25 eV below the conduction-band bottom. (+1/−1) lies 1.24 eV above the valence-band top and 4.04 eV below the conduction-band bottom. It takes more than one electron at once (negative U), and there the charge 0 lies 0.62 eV higher.", "Counting from the valence-band top, the study from r²SCAN's energies, in HSE06's gap of 5.29 eV on r²SCAN's structure, has (+2/+1) at 0.39 eV; (+1/−1) at 1.01 eV. Not all of that study's levels are settled.", "At a charge of −1, it has 4 O at 2.29 to 2.37 Å, where La had 7 O at 2.36 to 2.73 Å (of which 3 O are now 2.98 Å away). At a charge of +1, it has 5 O at 2.25 to 2.56 Å, where La had 7 O at 2.36 to 2.73 Å (of which 2 O are now 3.01 to 3.20 Å away), and lies 0.4 Å off the site, and one O atom has moved 1.9 Å off its site. At a charge of +2, with one unpaired electron and 90% of the atoms' spin on two O, it has 7 O at 2.34 to 2.73 Å, where La had 7 O at 2.36 to 2.73 Å, and lies 0.5 Å off the site, and 2 O atoms have moved 0.8 Å off their sites.", "The defect's own relaxation in HSE06 gained 0.13 eV at +2, 0.25 eV at +1, 0.02 eV at 0 and 0.00 eV at −1.", "Much of the conduction-band bottom lies on La, whose 4f levels r²SCAN misplaces, so the defect's levels are less sure than usual. That near the valence-band top, and at so high a charge, (+2/+1) may not lie in the gap at all, given the error of the correction for the cell's size.", "HSE06 often makes so wide a gap too narrow, by a few tenths of an eV or, in the widest, by over 2 eV, so levels may lie further from one edge or both than is given, and one just inside the true gap may be missed."]}, "run_times": {"this_property": ["Our DFT code, r²SCAN single point (5 atoms, 144 k-points): 5 s on 4 vCPUs (AMD EPYC).", "Our DFT code, HSE06 single point with band energies (5 atoms, 75 k-points, bands at 7 k-points): 27 s on 16 vCPUs (AMD EPYC).", "Our DFT code, r²SCAN single point with band energies (5 atoms, 288 k-points, bands at 4 k-points): 5 s on 4 vCPUs (AMD EPYC).", "Our DFT code, r²SCAN DFPT Γ-point phonons, permittivity and Born charges with their ground state (5 atoms, 144 k-points, further k-points of its own for the field's response): 17 s on 4 vCPUs (AMD EPYC).", "pydefect, finite-size charge corrections, 34 runs: 2 to 4 s each on 4 vCPUs, summing to 78 s.", "Its runs, timed or not, include those on the perfect crystal, and the semilocal search for the defect's structures."]}}